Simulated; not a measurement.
{"material": "amorphous Si₆₀La₂₄B₁₆ oxide", "nominal_atomic_percent": {"B": 5.71, "La": 8.57, "O": 64.29, "Si": 21.43}, "how_its_cells_were_made": "The learned potential PET-MAD-S 1.6 cooled 6 melts of about 98 atoms (starting temperature 4000 to 4500 K) at 110 to 120 K/ps, with its pressure corrected to DFT's, to 45% of their starting temperature, and then to 300 K in a few ps. VASP, in r²SCAN+rVV10 without spin, then relaxed each glass's atoms and volume at 0 K. Springs kept the hot anions from pairing. So fast a quench leaves more disorder than a real glass has, and the composition may really crystallise or unmix.", "cell": "Number 5 of 6. One cell's values scatter about the glass's.", "atoms_in_the_cell": {"B": 6, "La": 8, "O": 63, "Si": 21}, "structure": {"method": "A learned potential's quench, last relaxed in r²SCAN+rVV10 by our DFT code.", "cubic_cell_side_angstrom": 11.193, "positions_angstrom": {"B": [[8.3, 5.42, 9.35], [4.28, 7.56, 7.39], [7.95, 8.07, 5.91], [4.05, 0.96, 2.37], [8.97, 4.05, 0.08], [9.16, 1.39, 3.6]], "La": [[1.09, 8.41, 6.14], [4.93, 4.71, 7.73], [0.53, 4.69, 9.63], [6.32, 3.88, 1.94], [2.79, 5.27, 1.58], [7.6, 9.79, 2.11], [10.74, 3.5, 4.81], [4.97, 8.71, 4.74]], "O": [[5.34, 7.06, 6.71], [2.4, 1.32, 7.44], [3.62, 11.09, 3.14], [5.28, 1.53, 2.7], [8.18, 6.56, 10.07], [10.01, 0.31, 9.61], [10.2, 9.08, 2.17], [8.87, 7.58, 6.79], [0.85, 7.23, 2.34], [8.52, 2.73, 0.55], [9.49, 0.0, 3.13], [7.92, 5.42, 8.01], [10.78, 9.43, 4.79], [11.01, 9.13, 9.12], [4.07, 7.0, 8.72], [7.89, 7.58, 1.51], [0.71, 4.78, 2.98], [5.29, 6.0, 1.34], [10.44, 3.96, 0.43], [3.39, 8.38, 6.78], [7.75, 1.57, 3.1], [3.32, 1.78, 9.92], [10.03, 2.37, 2.73], [0.86, 8.87, 0.35], [7.16, 9.15, 6.21], [2.53, 3.87, 8.46], [9.46, 1.68, 4.9], [6.49, 9.64, 8.76], [1.32, 11.03, 10.18], [3.75, 7.69, 0.26], [4.57, 0.19, 6.4], [4.6, 3.53, 0.41], [5.35, 2.5, 7.61], [8.96, 10.05, 7.79], [3.31, 1.37, 1.33], [6.36, 10.63, 3.99], [0.96, 10.72, 2.95], [2.11, 11.08, 5.32], [4.04, 4.63, 5.81], [8.97, 5.3, 5.6], [6.23, 1.88, 5.18], [2.37, 8.74, 9.41], [2.03, 3.51, 0.27], [2.64, 8.9, 4.15], [6.67, 10.61, 0.21], [7.29, 5.09, 3.6], [10.56, 5.71, 7.78], [7.73, 7.5, 4.68], [3.59, 4.07, 3.31], [10.22, 6.98, 0.43], [0.75, 2.17, 9.26], [6.12, 8.13, 10.88], [11.0, 1.38, 0.51], [8.85, 4.27, 9.85], [9.74, 6.26, 3.35], [8.32, 5.06, 0.88], [7.03, 0.46, 7.17], [2.03, 6.24, 10.32], [5.39, 8.48, 2.33], [0.62, 6.59, 4.97], [3.56, 2.08, 5.05], [8.57, 9.31, 10.29], [1.63, 3.62, 5.32]], "Si": [[9.61, 9.98, 9.24], [3.17, 3.68, 4.83], [0.2, 6.21, 3.47], [5.26, 7.57, 0.99], [2.3, 10.43, 3.8], [8.38, 6.03, 4.2], [2.37, 2.3, 8.72], [5.78, 1.33, 6.64], [8.6, 6.63, 0.49], [11.09, 8.03, 1.31], [7.38, 10.15, 7.5], [10.05, 2.52, 1.15], [6.88, 9.45, 10.33], [1.11, 9.44, 10.08], [3.1, 7.4, 9.99], [9.16, 5.99, 7.07], [3.35, 2.55, 0.18], [3.13, 0.92, 6.06], [0.17, 0.96, 10.2], [10.69, 10.14, 3.37], [6.41, 1.04, 3.83]]}}, "density": {"method": "The volume that VASP's r²SCAN+rVV10 gave after the learned potential's quench.", "known_error": "It was 4% from the measured density (root mean square) in 45 oxide glasses and dense films.", "g_per_cm3": 3.28}, "thermal_conductivity": {"method": "Calculated by the harmonic theory of Allen and Feldman, in r²SCAN+rVV10 without spin, by our plane-wave PAW DFT code. That relaxed the cell's atoms again at its volume, to 0.003 eV/Å, and found its force constants by perturbation theory, at 500 eV and Γ. They were interpolated to 4×4×4 wavevectors, with the long-ranged forces of the Born charges. A mode's diffusivity sums its couplings to the others by the heat flux, and we gave that sum's delta function a Gaussian's standard deviation of 1.5 meV, which is four spacings of the lower half of the modes. The modes have Bose–Einstein statistics, and the structure is frozen at every temperature. Anharmonicity, the long free paths of sound waves, any electrons' heat and a film's interfaces are left out.", "known_error": "It usually reads low, and it failed its check on films. For about 55 bulk oxide glasses at room temperature, it gave a median 0.8 of the measured value, and 0.65 to 1.1 for eight in ten. About a quarter of those were measured as diffusivities, which we multiplied by our own heat capacities. For 19 oxide and nitride films the median was 0.8 too, but that range was 0.5 to 1.6, and it predicted the changes between one laboratory's films no better than assuming none. In–Zn and In–Ga–Zn oxides read 0.45 to 0.75, and no oxide of Hf or Zr could be checked. Other temperatures are nearly unchecked, and the cold values can be much lower still, as Si₃N₄'s was at 100 K.", "at_300_k_w_per_m_k": 0.617, "along_x_y_and_z_at_300_k_w_per_m_k": [0.614, 0.58, 0.658], "by_temperature_w_per_m_k": {"100 K": 0.331, "150 K": 0.439, "200 K": 0.516, "250 K": 0.573, "300 K": 0.617, "400 K": 0.681, "500 K": 0.722, "600 K": 0.749}}, "dielectric_response": {"method": "Perturbation theory in r²SCAN+rVV10 by our DFT code, on a shifted 2×2×2 mesh, with the ions' part from the harmonic modes at Γ. One soft mode can dominate that part in a cell.", "known_error": "These weren't themselves checked against measurements. In 356 oxide cells both constants were a median 2% above those of a method in VASP, whose static constant erred by about 25% against measured oxides. That one was 1.6 to 1.8 times too high for five of nine films with much La or Zr, and only 0.4 to 0.6 of the four highest measured constants, those of Nb₂O₅, SrTa₂O₆, LaLuO₃ and a bismuth borate.", "electronic_dielectric_constant": 2.63, "static_dielectric_constant": 8.09, "mean_born_charges_e": {"B": 2.26, "La": 3.81, "O": -1.77, "Si": 3.23}}, "run_times": ["r²SCAN+rVV10 relaxation, perturbation theory with a field and Allen–Feldman sums in our DFT code (98 atoms): 345 s on 16 vCPUs (AMD EPYC)."]}